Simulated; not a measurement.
{"formula": "ZnCrTiS4", "space_group": "Imma", "property": "lattice thermal conductivity", "of": {"temperature_K": 600}, "method": {"name": "the phonons' Boltzmann equation with three-phonon, four-phonon and isotope scattering but none by electrons or spins, and wave-like tunnelling between branches, on forces from r²SCAN", "program": "The DFT code, phono3py 4.13 and FourPhonon 1.3, with our own scripts for the force constants", "known_error": "In our test of r²SCAN near 300 K on 44 crystals that are bonded in three dimensions, it lay typically 13% above single crystals' measured values and 50% above polycrystals', and one in ten was off by a factor of 2. None of those was a metal or a magnet, or held hydrogen."}, "notes": ["The crystal is taken as perfectly ordered, and any mixing of its elements on one kind of site, as in a solid solution, would usually lower the conductivity, and greatly if their masses differ widely.", "The conductivity is a mean over directions, for the perfect lattice as it is at 0 K, whether or not that survives to this temperature.", "The force constants were fitted to the forces in 50 randomly displaced supercells, without the long-range forces of Born charges, which need a gap.", "In r²SCAN the crystal has no gap, or one of under 0.1 eV. Heat that electrons carry, which is most of a good metal's, is left out, and so is their scattering of phonons. In our test, InAs, InSb and black phosphorus, whose calculated gaps are under 0.1 eV, came within 13% of their measured conductivities. Cu, TiC and θ-TaN came within 15% of the lattice's part in published calculations that have that scattering, but W was 4 times as high. Al was about 2 to 3.5 times as high as published even without it. TiN, HfN, TaC and NbC, which were checked for their high values, were 4 to 9 times as high as published lattice parts.", "The strongest bonds set the cubic forces' share, which says little of a loosely held atom.", "The carriers' medians are weighted by the heat that each mode carries, and that of the free path needn't be the product of the other two. These medians follow whichever modes still carry the heat, so more scattering can raise them.", "Branches are counted from the lowest at each wavevector.", "The phonons' mesh has 630 wavevectors, and a listed mode's share of the heat is that of all its equivalent wavevectors together. The modes nearest Γ also stand for the longer waves that the mesh misses, so their shares, and those of the lowest frequencies, depend on the mesh.", "Tunnelling between branches is in the conductivity, and is left out of the shares of the heat and of the medians.", "An element's sites are numbered in the order in which the structure lists them.", "The heat capacity and the diffusivity too are the vibrations' alone.", "The supercells' electrons are smeared by 0.2 eV, which weakens any anomaly that comes from the Fermi surface.", "Wavevectors q are in the reciprocal axes of the conventional cell.", "The remaining notes are on the crystal's structure and ground state.", "r²SCAN can choose the wrong magnetic order, or give one to a crystal that really has none."], "caution": "Some of these results are doubtful; see the notes after them.", "structure": {"cell": {"a": 7.081, "b": 7.216, "c": 10.08}, "sites": [["Zn", "4e", 0, 0.25, 0.6279], ["Cr", "4a", 0, 0, 0], ["Ti", "4c", 0.25, 0.25, 0.25], ["S", "8h", 0, 0.012, 0.2405], ["S", "8i", 0.2301, 0.25, 0.0049]], "relaxed_in": "r²SCAN", "starting_structure": "a calculated one from the Alexandria database"}, "values": {"conductivity_W_per_m_K": 5.3, "conductivity_by_axis_W_per_m_K": {"a": 5.0, "b": 5.6, "c": 5.4}, "isotopically_pure_conductivity_W_per_m_K": 5.3, "conductivity_in_100_nm_grains_W_per_m_K": 3.1, "conductivity_by_axis_within_one_100_nm_grain_W_per_m_K": {"a": 3.0, "b": 3.4, "c": 3.0}, "frequency_below_which_heat_is_carried_in_100_nm_grains_cm-1": {"50%": 68, "90%": 164}, "percent_of_heat_by_the_lowest_three_branches_in_100_nm_grains": 74, "lattice_thermal_diffusivity_mm2_per_s": 2.4, "isochoric_heat_capacity_MJ_per_m3_K": 2.19, "heat_carriers": {"median_free_path_nm": 73, "median_speed_km_per_s": 3.2, "median_lifetime_ps": 20, "percent_of_heat_capacity_that_carries_half_the_heat": 0.42}, "frequency_below_which_heat_is_carried_cm-1": {"50%": 51, "90%": 138}, "percent_of_heat_by_frequency_cm-1": {"0 to 40": 33, "40 to 60": 28, "60 to 80": 15, "80 to 100": 9, "100 to 120": 2, "120 to 140": 3, "140 to 160": 3, "160 to 180": 2, "over 180": 5}, "percent_of_heat_by_branch": {"1": 24, "2": 32, "3": 29, "4": 1, "5": 0, "6": 0, "7 to 42": 14}, "modes_that_carry_the_most_heat": [{"branch": 3, "at": "q = (0, 1/7, 0)", "equivalent_wavevectors": 2, "frequency_cm-1": 42, "speed_km_per_s": 6.2, "lifetime_ps": 42, "percent_of_heat": 3.4}, {"branch": 3, "at": "q = (1/9, 0, 0)", "equivalent_wavevectors": 2, "frequency_cm-1": 32, "speed_km_per_s": 6.0, "lifetime_ps": 65, "percent_of_heat": 3.4}, {"branch": 3, "at": "q = (1/9, 0, 1/5)", "equivalent_wavevectors": 4, "frequency_cm-1": 51, "speed_km_per_s": 6.0, "lifetime_ps": 29, "percent_of_heat": 3.4}, {"branch": 3, "at": "q = (0, 0, 1/5)", "equivalent_wavevectors": 2, "frequency_cm-1": 38, "speed_km_per_s": 5.7, "lifetime_ps": 43, "percent_of_heat": 2.9}, {"branch": 3, "at": "q = (0, 1/7, 1/5)", "equivalent_wavevectors": 4, "frequency_cm-1": 59, "speed_km_per_s": 6.2, "lifetime_ps": 22, "percent_of_heat": 2.9}, {"branch": 3, "at": "q = (1/9, 1/7, 1/5)", "equivalent_wavevectors": 8, "frequency_cm-1": 65, "speed_km_per_s": 5.8, "lifetime_ps": 14, "percent_of_heat": 2.9}, {"branch": 2, "at": "q = (1/9, 1/7, 1/5)", "equivalent_wavevectors": 8, "frequency_cm-1": 37, "speed_km_per_s": 3.4, "lifetime_ps": 39, "percent_of_heat": 2.6}, {"branch": 2, "at": "q = (0, 0, 1/5)", "equivalent_wavevectors": 2, "frequency_cm-1": 23, "speed_km_per_s": 3.4, "lifetime_ps": 100, "percent_of_heat": 2.4}], "heat_capacity_weighted_anharmonic_linewidth_percent_of_frequency": 2.7, "cubic_forces_at_classical_thermal_displacements_percent_of_harmonic": 26, "four_phonon_percent_of_heat_carrying_phonons_scattering": 13, "tunnelling_percent_of_conductivity": 6}, "ground_state": {"method": "r²SCAN", "program": "dft", "energy_above_hull_meV_per_atom": 35, "magnetic_order": "antiferromagnetic", "kind_of_order_is_decided_in_this_method": false}, "notes_on_the_results": {"notes": ["The forces are those of the antiferromagnetic state that was calculated, at 0 K. Its spins then have less symmetry than the crystal, so the fit averages the force constants over their domains, and misses the harmonic forces by 3.9%. Heat that the spins carry is left out, and so is their scattering of phonons. That scattering would lower the lattice's part, above all where the spins are disordered.", "The conductivity would be 14% higher without four-phonon scattering, and unchanged in the relaxation-time approximation.", "Our own correction for the longest sound waves, which phono3py's mesh samples poorly, gives 16% of the conductivity.", "The grains' walls are taken to scatter every phonon. The conductivity in grains includes 0.31 W/(m K) of tunnelling, which was calculated again with the walls' scattering added to the modes' widths. The values by axis within one grain include tunnelling.", "Tunnelling isn't calculated again for the mean values without four-phonon scattering and with one isotope of each element, but is held at 0.31 W/(m K).", "By the fitted force constants, the lowest optical mode at Γ is 104 cm⁻¹, with 43% of its kinetic energy on Zn, 33% on Ti and 24% on S (16% on S1); and the lowest mode of the waves that double the cell, at q = (1/2, 0, 1/2), is 72 cm⁻¹, moving the atoms mostly along b, with 42% of its kinetic energy on S (24% on S2 and 19% on S1), 23% on Cr, 18% on Zn and 17% on Ti. A mode can be low because its atoms are heavy, so these shares needn't show which atom is held most loosely.", "A separate calculation of its harmonic spectrum, by frozen waves, found no imaginary mode at its own wavevectors.", "The remaining notes are on the crystal's structure and ground state.", "The magnetic order is undecided, since the lowest states are too close to rank with confidence.", "In its magnetic order, a distortion strains the crystal by up to 0.3% and shifts atoms by up to 0.04 Å, which is averaged out in the structure that is given.", "Calculated moments can open a gap as narrow as this crystal's in one that is really a metal, as r²SCAN's do in TaSe₂, though a real gap may also be wider."]}, "run_times": {"this_property": ["Drawing of randomly displaced supercells: 2 s on 4 vCPUs (Intel Xeon).", "r²SCAN single point, 54 runs (spin-polarised): from 85 s (84 atoms, 2×2×2 k-mesh) to 14 min (140 atoms, 16 k-points) on 16 vCPUs, summing to 4.0 h.", "phono3py and FourPhonon, phonon Boltzmann transport with three-phonon scattering and randomly sampled four-phonon processes, after a fit of force constants to given forces (14 atoms, 630 three-phonon q-points): 4.0 min on 16 vCPUs (Intel Xeon).", "Together these used 65 vCPU-hours."]}}